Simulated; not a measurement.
{"series": "A free film of Hf0.5Zr0.5O2, 6 layers of cations thick, with 8 in each, at its crystal's own lattice, doped with 1 × (1 Si for Hf) in the cell", "what_changes": "the phase and its face", "about": "These values are gathered from the members' own records, and the series may have further members that aren't given here. A pair of members is compared in the methods that have both. The methods disagree on it if two put it in opposite orders, each by more than any stated margin, and it's otherwise too close to tell if one is within that margin. Signs are counted likewise. A percentage is null where the mean size is within the margin. Agreement between methods doesn't show that they're right.", "quantities": [{"quantity": "the segregation energy from the middle to the top layer, in eV for each atom of the first-named dopant", "methods_and_checks": ["Single points, in VASP unless another code is named, on r²SCAN+rVV10 structures that the learned potential PET-MAD searched, at 0 K with static nuclei. One-shot HSE06 is HSE06's energy and levels on r²SCAN+rVV10's orbitals, without self-consistency. Each member is in the lowest form that was found to keep its phase and its dopants' depth, and their sites in those needn't be alike. r²SCAN+rVV10's segregation energies, against 4 estimated from annealed surfaces (Y in ZrO2 and Al2O3, Ca in MgO and Mg in Al2O3): 143% off on average (our mark is 50%), and 3 are too large in size; 4 of 4 have the right sign. This missed our marks. Their trends across dopants, and the solution energies, are unchecked. A search with twice the effort, from another seed, found a lower form, by over 0.05 eV a cell, in 3 of 35 of the dopants' depths that keep their phase. The largest gain was 1.05 eV a cell, or 70% of their mean solution energy."], "members": [{"member": "monoclinic (P2₁/c), (-111)", "r²SCAN+rVV10": -1.315, "r²SCAN": -1.261, "PBEsol": -1.232, "LDA": -1.296, "one-shot HSE06": -1.339}, {"member": "polar orthorhombic (Pca2₁), (111), with 2 × (OH⁻ added on the polarisation's positive face and H⁺ added on its negative one)", "note": "Its record lists doubts. Its top is the polarisation's negative face.", "r²SCAN+rVV10": -1.662, "r²SCAN": -1.702, "PBEsol": -1.353, "LDA": -1.265, "one-shot HSE06": -1.664}, {"member": "tetragonal (P4₂/nmc), (101)", "r²SCAN+rVV10": -0.24, "r²SCAN": -0.289, "PBEsol": -0.145, "LDA": 0.044, "one-shot HSE06": -0.285}], "agreement": {"margin": 0.03, "all methods": {"on_each_member's_sign": {"agree": 2, "disagree": 1}, "on_each_pair's_order": {"agree": 2, "disagree": 1}}, "r²SCAN against r²SCAN+rVV10": {"on_each_member's_sign": {"agree": 3, "disagree": 0}, "on_each_pair's_order": {"agree": 3, "disagree": 0}, "mean_difference": -0.0117, "mean_absolute_difference_as_percent_of_the_mean_size": 4.4, "mean_absolute_difference_in_changes_between_members_as_percent_of_their_mean_size": 7.2}, "PBEsol against r²SCAN+rVV10": {"on_each_member's_sign": {"agree": 3, "disagree": 0}, "on_each_pair's_order": {"agree": 3, "disagree": 0}, "mean_difference": 0.162, "mean_absolute_difference_as_percent_of_the_mean_size": 15.1, "mean_absolute_difference_in_changes_between_members_as_percent_of_their_mean_size": 15.9}, "LDA against r²SCAN+rVV10": {"on_each_member's_sign": {"agree": 2, "disagree": 1}, "on_each_pair's_order": {"agree": 2, "disagree": 1}, "mean_difference": 0.233, "mean_absolute_difference_as_percent_of_the_mean_size": 21.8, "mean_absolute_difference_in_changes_between_members_as_percent_of_their_mean_size": 26.6}, "one-shot HSE06 against r²SCAN+rVV10": {"on_each_member's_sign": {"agree": 3, "disagree": 0}, "on_each_pair's_order": {"agree": 3, "disagree": 0}, "mean_difference": -0.0237, "mean_absolute_difference_as_percent_of_the_mean_size": 2.2, "mean_absolute_difference_in_changes_between_members_as_percent_of_their_mean_size": 3.0}}}, {"quantity": "the segregation energy from the middle to the second layer, in eV for each atom of the first-named dopant", "methods_and_checks": ["Single points, in VASP unless another code is named, on r²SCAN+rVV10 structures that the learned potential PET-MAD searched, at 0 K with static nuclei. One-shot HSE06 is HSE06's energy and levels on r²SCAN+rVV10's orbitals, without self-consistency. Each member is in the lowest form that was found to keep its phase and its dopants' depth, and their sites in those needn't be alike. r²SCAN+rVV10's segregation energies, against 4 estimated from annealed surfaces (Y in ZrO2 and Al2O3, Ca in MgO and Mg in Al2O3): 143% off on average (our mark is 50%), and 3 are too large in size; 4 of 4 have the right sign. This missed our marks. Their trends across dopants, and the solution energies, are unchecked. A search with twice the effort, from another seed, found a lower form, by over 0.05 eV a cell, in 3 of 35 of the dopants' depths that keep their phase. The largest gain was 1.05 eV a cell, or 70% of their mean solution energy."], "members": [{"member": "monoclinic (P2₁/c), (-111)", "r²SCAN+rVV10": -0.049, "r²SCAN": -0.017, "PBEsol": -0.021, "LDA": -0.05, "one-shot HSE06": 0.013}, {"member": "tetragonal (P4₂/nmc), (101)", "r²SCAN+rVV10": -0.139, "r²SCAN": -0.17, "PBEsol": -0.102, "LDA": 0.019, "one-shot HSE06": -0.154}], "agreement": {"margin": 0.03, "all methods": {"on_each_member's_sign": {"agree": 0, "disagree": 0, "too_close_to_tell": 2}, "on_each_pair's_order": {"agree": 0, "disagree": 1}}, "r²SCAN against r²SCAN+rVV10": {"on_each_member's_sign": {"agree": 1, "disagree": 0, "too_close_to_tell": 1}, "on_each_pair's_order": {"agree": 1, "disagree": 0}, "mean_difference": 0.0005, "mean_absolute_difference_as_percent_of_the_mean_size": 33.5, "mean_absolute_difference_in_changes_between_members_as_percent_of_their_mean_size": 70.0}, "PBEsol against r²SCAN+rVV10": {"on_each_member's_sign": {"agree": 1, "disagree": 0, "too_close_to_tell": 1}, "on_each_pair's_order": {"agree": 1, "disagree": 0}, "mean_difference": 0.0325, "mean_absolute_difference_as_percent_of_the_mean_size": 34.6, "mean_absolute_difference_in_changes_between_members_as_percent_of_their_mean_size": 10.0}, "LDA against r²SCAN+rVV10": {"on_each_member's_sign": {"agree": 1, "disagree": 0, "too_close_to_tell": 1}, "on_each_pair's_order": {"agree": 0, "disagree": 1}, "mean_difference": 0.0785, "mean_absolute_difference_as_percent_of_the_mean_size": 84.6, "mean_absolute_difference_in_changes_between_members_as_percent_of_their_mean_size": 176.7}, "one-shot HSE06 against r²SCAN+rVV10": {"on_each_member's_sign": {"agree": 1, "disagree": 0, "too_close_to_tell": 1}, "on_each_pair's_order": {"agree": 1, "disagree": 0}, "mean_difference": 0.0235, "mean_absolute_difference_as_percent_of_the_mean_size": 41.0, "mean_absolute_difference_in_changes_between_members_as_percent_of_their_mean_size": 85.6}}}, {"quantity": "the segregation energy from the second to the top layer, in eV for each atom of the first-named dopant", "methods_and_checks": ["Single points, in VASP unless another code is named, on r²SCAN+rVV10 structures that the learned potential PET-MAD searched, at 0 K with static nuclei. One-shot HSE06 is HSE06's energy and levels on r²SCAN+rVV10's orbitals, without self-consistency. Each member is in the lowest form that was found to keep its phase and its dopants' depth, and their sites in those needn't be alike. r²SCAN+rVV10's segregation energies, against 4 estimated from annealed surfaces (Y in ZrO2 and Al2O3, Ca in MgO and Mg in Al2O3): 143% off on average (our mark is 50%), and 3 are too large in size; 4 of 4 have the right sign. This missed our marks. Their trends across dopants, and the solution energies, are unchecked. A search with twice the effort, from another seed, found a lower form, by over 0.05 eV a cell, in 3 of 35 of the dopants' depths that keep their phase. The largest gain was 1.05 eV a cell, or 70% of their mean solution energy."], "members": [{"member": "monoclinic (P2₁/c), (-111)", "r²SCAN+rVV10": -1.266, "r²SCAN": -1.244, "PBEsol": -1.211, "LDA": -1.246, "one-shot HSE06": -1.352}, {"member": "tetragonal (P4₂/nmc), (101)", "r²SCAN+rVV10": -0.1, "r²SCAN": -0.119, "PBEsol": -0.043, "LDA": 0.026, "one-shot HSE06": -0.131}], "agreement": {"margin": 0.03, "all methods": {"on_each_member's_sign": {"agree": 1, "disagree": 0, "too_close_to_tell": 1}, "on_each_pair's_order": {"agree": 1, "disagree": 0}}, "r²SCAN against r²SCAN+rVV10": {"on_each_member's_sign": {"agree": 2, "disagree": 0}, "on_each_pair's_order": {"agree": 1, "disagree": 0}, "mean_difference": 0.0015, "mean_absolute_difference_as_percent_of_the_mean_size": 3.0, "mean_absolute_difference_in_changes_between_members_as_percent_of_their_mean_size": 3.5}, "PBEsol against r²SCAN+rVV10": {"on_each_member's_sign": {"agree": 2, "disagree": 0}, "on_each_pair's_order": {"agree": 1, "disagree": 0}, "mean_difference": 0.056, "mean_absolute_difference_as_percent_of_the_mean_size": 8.2, "mean_absolute_difference_in_changes_between_members_as_percent_of_their_mean_size": 0.2}, "LDA against r²SCAN+rVV10": {"on_each_member's_sign": {"agree": 1, "disagree": 0, "too_close_to_tell": 1}, "on_each_pair's_order": {"agree": 1, "disagree": 0}, "mean_difference": 0.073, "mean_absolute_difference_as_percent_of_the_mean_size": 10.7, "mean_absolute_difference_in_changes_between_members_as_percent_of_their_mean_size": 9.1}, "one-shot HSE06 against r²SCAN+rVV10": {"on_each_member's_sign": {"agree": 2, "disagree": 0}, "on_each_pair's_order": {"agree": 1, "disagree": 0}, "mean_difference": -0.0585, "mean_absolute_difference_as_percent_of_the_mean_size": 8.6, "mean_absolute_difference_in_changes_between_members_as_percent_of_their_mean_size": 4.7}}}, {"quantity": "the solution energy in the middle, against the dopants' and the host's own compounds, in eV for each atom of the first-named dopant", "methods_and_checks": ["Single points, in VASP unless another code is named, on r²SCAN+rVV10 structures that the learned potential PET-MAD searched, at 0 K with static nuclei. One-shot HSE06 is HSE06's energy and levels on r²SCAN+rVV10's orbitals, without self-consistency. Each member is in the lowest form that was found to keep its phase and its dopants' depth, and their sites in those needn't be alike. r²SCAN+rVV10's segregation energies, against 4 estimated from annealed surfaces (Y in ZrO2 and Al2O3, Ca in MgO and Mg in Al2O3): 143% off on average (our mark is 50%), and 3 are too large in size; 4 of 4 have the right sign. This missed our marks. Their trends across dopants, and the solution energies, are unchecked. A search with twice the effort, from another seed, found a lower form, by over 0.05 eV a cell, in 3 of 35 of the dopants' depths that keep their phase. The largest gain was 1.05 eV a cell, or 70% of their mean solution energy."], "members": [{"member": "monoclinic (P2₁/c), (-111)", "r²SCAN+rVV10": 2.214, "r²SCAN": 2.24, "PBEsol": 2.089, "LDA": 2.06, "one-shot HSE06": 2.301}, {"member": "polar orthorhombic (Pca2₁), (111), with 2 × (OH⁻ added on the polarisation's positive face and H⁺ added on its negative one)", "note": "Its record lists doubts. Its top is the polarisation's negative face.", "r²SCAN+rVV10": 2.238, "r²SCAN": 2.358, "PBEsol": 2.021, "LDA": 1.921, "one-shot HSE06": 2.499}, {"member": "tetragonal (P4₂/nmc), (101)", "r²SCAN+rVV10": 0.68, "r²SCAN": 0.775, "PBEsol": 0.655, "LDA": 0.564, "one-shot HSE06": 0.93}], "agreement": {"margin": 0.03, "all methods": {"on_each_member's_sign": {"agree": 3, "disagree": 0}, "on_each_pair's_order": {"agree": 2, "disagree": 1}}, "r²SCAN against r²SCAN+rVV10": {"on_each_member's_sign": {"agree": 3, "disagree": 0}, "on_each_pair's_order": {"agree": 2, "disagree": 0, "too_close_to_tell": 1}, "mean_difference": 0.0803, "mean_absolute_difference_as_percent_of_the_mean_size": 4.7, "mean_absolute_difference_in_changes_between_members_as_percent_of_their_mean_size": 6.0}, "PBEsol against r²SCAN+rVV10": {"on_each_member's_sign": {"agree": 3, "disagree": 0}, "on_each_pair's_order": {"agree": 2, "disagree": 0, "too_close_to_tell": 1}, "mean_difference": -0.122, "mean_absolute_difference_as_percent_of_the_mean_size": 7.2, "mean_absolute_difference_in_changes_between_members_as_percent_of_their_mean_size": 12.3}, "LDA against r²SCAN+rVV10": {"on_each_member's_sign": {"agree": 3, "disagree": 0}, "on_each_pair's_order": {"agree": 2, "disagree": 0, "too_close_to_tell": 1}, "mean_difference": -0.196, "mean_absolute_difference_as_percent_of_the_mean_size": 11.4, "mean_absolute_difference_in_changes_between_members_as_percent_of_their_mean_size": 12.9}, "one-shot HSE06 against r²SCAN+rVV10": {"on_each_member's_sign": {"agree": 3, "disagree": 0}, "on_each_pair's_order": {"agree": 2, "disagree": 0, "too_close_to_tell": 1}, "mean_difference": 0.199, "mean_absolute_difference_as_percent_of_the_mean_size": 11.7, "mean_absolute_difference_in_changes_between_members_as_percent_of_their_mean_size": 11.2}}}, {"quantity": "the solution energy in the top layer, against the dopants' and the host's own compounds, in eV for each atom of the first-named dopant", "methods_and_checks": ["Single points, in VASP unless another code is named, on r²SCAN+rVV10 structures that the learned potential PET-MAD searched, at 0 K with static nuclei. One-shot HSE06 is HSE06's energy and levels on r²SCAN+rVV10's orbitals, without self-consistency. Each member is in the lowest form that was found to keep its phase and its dopants' depth, and their sites in those needn't be alike. r²SCAN+rVV10's segregation energies, against 4 estimated from annealed surfaces (Y in ZrO2 and Al2O3, Ca in MgO and Mg in Al2O3): 143% off on average (our mark is 50%), and 3 are too large in size; 4 of 4 have the right sign. This missed our marks. Their trends across dopants, and the solution energies, are unchecked. A search with twice the effort, from another seed, found a lower form, by over 0.05 eV a cell, in 3 of 35 of the dopants' depths that keep their phase. The largest gain was 1.05 eV a cell, or 70% of their mean solution energy."], "members": [{"member": "monoclinic (P2₁/c), (-111)", "r²SCAN+rVV10": 0.899, "r²SCAN": 0.979, "PBEsol": 0.857, "LDA": 0.764, "one-shot HSE06": 0.962}, {"member": "polar orthorhombic (Pca2₁), (111), with 2 × (OH⁻ added on the polarisation's positive face and H⁺ added on its negative one)", "note": "Its record lists doubts. Its top is the polarisation's negative face.", "r²SCAN+rVV10": 0.576, "r²SCAN": 0.656, "PBEsol": 0.669, "LDA": 0.656, "one-shot HSE06": 0.835}, {"member": "tetragonal (P4₂/nmc), (101)", "r²SCAN+rVV10": 0.441, "r²SCAN": 0.486, "PBEsol": 0.51, "LDA": 0.609, "one-shot HSE06": 0.645}], "agreement": {"margin": 0.03, "all methods": {"on_each_member's_sign": {"agree": 3, "disagree": 0}, "on_each_pair's_order": {"agree": 3, "disagree": 0}}, "r²SCAN against r²SCAN+rVV10": {"on_each_member's_sign": {"agree": 3, "disagree": 0}, "on_each_pair's_order": {"agree": 3, "disagree": 0}, "mean_difference": 0.0683, "mean_absolute_difference_as_percent_of_the_mean_size": 10.7, "mean_absolute_difference_in_changes_between_members_as_percent_of_their_mean_size": 7.6}, "PBEsol against r²SCAN+rVV10": {"on_each_member's_sign": {"agree": 3, "disagree": 0}, "on_each_pair's_order": {"agree": 3, "disagree": 0}, "mean_difference": 0.04, "mean_absolute_difference_as_percent_of_the_mean_size": 10.6, "mean_absolute_difference_in_changes_between_members_as_percent_of_their_mean_size": 29.5}, "LDA against r²SCAN+rVV10": {"on_each_member's_sign": {"agree": 3, "disagree": 0}, "on_each_pair's_order": {"agree": 3, "disagree": 0}, "mean_difference": 0.0377, "mean_absolute_difference_as_percent_of_the_mean_size": 20.0, "mean_absolute_difference_in_changes_between_members_as_percent_of_their_mean_size": 66.2}, "one-shot HSE06 against r²SCAN+rVV10": {"on_each_member's_sign": {"agree": 3, "disagree": 0}, "on_each_pair's_order": {"agree": 3, "disagree": 0}, "mean_difference": 0.175, "mean_absolute_difference_as_percent_of_the_mean_size": 27.5, "mean_absolute_difference_in_changes_between_members_as_percent_of_their_mean_size": 42.8}}}, {"quantity": "the change in the top's vacuum level over the bottom's, with the dopants in the top layer, in eV", "methods_and_checks": [{"for": ["monoclinic (P2₁/c), (-111)", "tetragonal (P4₂/nmc), (101)"], "about": "Single points, in VASP unless another code is named, on r²SCAN+rVV10 structures that the learned potential PET-MAD searched, at 0 K with static nuclei. One-shot HSE06 is HSE06's energy and levels on r²SCAN+rVV10's orbitals, without self-consistency. Each member is in the lowest form that was found to keep its phase and its dopants' depth, and their sites in those needn't be alike. It hasn't been checked against measurements. A search with twice the effort, from another seed, found a lower form, by over 0.05 eV a cell, in 3 of 35 of the dopants' depths that keep their phase. The largest gain was 1.05 eV a cell, or 70% of their mean solution energy. A doped film often has several nearly tied forms, and which is lowest can change the vacuum's step by 1 eV, or as much as its whole size."}, {"for": ["polar orthorhombic (Pca2₁), (111), with 2 × (OH⁻ added on the polarisation's positive face and H⁺ added on its negative one)"], "about": "Single points, in VASP unless another code is named, on r²SCAN+rVV10 structures that the learned potential PET-MAD searched, at 0 K with static nuclei. One-shot HSE06 is HSE06's energy and levels on r²SCAN+rVV10's orbitals, without self-consistency. Each member is in the lowest form that was found to keep its phase and its dopants' depth, and their sites in those needn't be alike. It hasn't been checked against measurements. A search with twice the effort, from another seed, found a lower form, by over 0.05 eV a cell, in 3 of 35 of the dopants' depths that keep their phase. The largest gain was 1.05 eV a cell, or 70% of their mean solution energy. With hydrogen on the faces, the levels depend on which of several nearly tied arrangements is lowest. In 33 of our first 94 watered films with several forms, those within 0.1 eV of each other differed by over 0.5 eV in the vacuum's step, and by up to 1.9 eV, or 30% of an ionisation energy. A doped film often has several nearly tied forms, and which is lowest can change the vacuum's step by 1 eV, or as much as its whole size."}], "members": [{"member": "monoclinic (P2₁/c), (-111)", "r²SCAN+rVV10": 0.43, "r²SCAN": 0.44, "PBEsol": 0.41, "LDA": 0.4}, {"member": "polar orthorhombic (Pca2₁), (111), with 2 × (OH⁻ added on the polarisation's positive face and H⁺ added on its negative one)", "note": "Its record lists doubts. Its top is the polarisation's negative face.", "r²SCAN+rVV10": 0.31, "r²SCAN": 0.31, "PBEsol": 0.28, "LDA": 0.29}, {"member": "tetragonal (P4₂/nmc), (101)", "r²SCAN+rVV10": 0.32, "r²SCAN": 0.33, "PBEsol": 0.29, "LDA": 0.28}], "agreement": {"margin": 0.05, "all methods": {"on_each_member's_sign": {"agree": 3, "disagree": 0}, "on_each_pair's_order": {"agree": 2, "disagree": 0, "too_close_to_tell": 1}}, "r²SCAN against r²SCAN+rVV10": {"on_each_member's_sign": {"agree": 3, "disagree": 0}, "on_each_pair's_order": {"agree": 2, "disagree": 0, "too_close_to_tell": 1}, "mean_difference": 0.00667, "mean_absolute_difference_as_percent_of_the_mean_size": 1.9, "mean_absolute_difference_in_changes_between_members_as_percent_of_their_mean_size": 8.3}, "PBEsol against r²SCAN+rVV10": {"on_each_member's_sign": {"agree": 3, "disagree": 0}, "on_each_pair's_order": {"agree": 2, "disagree": 0, "too_close_to_tell": 1}, "mean_difference": -0.0267, "mean_absolute_difference_as_percent_of_the_mean_size": 7.5, "mean_absolute_difference_in_changes_between_members_as_percent_of_their_mean_size": 8.3}, "LDA against r²SCAN+rVV10": {"on_each_member's_sign": {"agree": 3, "disagree": 0}, "on_each_pair's_order": {"agree": 2, "disagree": 0, "too_close_to_tell": 1}, "mean_difference": -0.03, "mean_absolute_difference_as_percent_of_the_mean_size": 8.5, "mean_absolute_difference_in_changes_between_members_as_percent_of_their_mean_size": 16.7}}}]}